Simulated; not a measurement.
{"formula": "Cu2GeS3", "space_group": "Cmc2_1", "property": "elastic stiffness", "method": {"name": "r²SCAN, from the stresses under strains of about 1% with the atoms relaxed, at 0 K", "program": "dft", "known_error": "In our tests of r²SCAN on semiconductors and insulators without moments, the bulk modulus was typically 6% from the measured one (167 crystals), and the shear modulus 4%, mostly too high (57)."}, "notes": ["The constants are the independent ones, in Voigt's notation, with x along a and y in the plane of a and b.", "The first three moduli are a polycrystal's, as Hill's means of Reuss's and Voigt's bounds, and they give the sound speeds and the Debye temperature. The hydrostatic bulk modulus is a single crystal's, in the limit of zero pressure. The minimum conductivity is Cahill's estimate of what vibrations alone would carry in the same solid fully disordered, at high temperature, and isn't the crystal's.", "An elastically stable crystal can still have unstable vibrations.", "The remaining notes are on the crystal's structure and ground state.", "r²SCAN puts Cu's and Ag's filled d levels too high, so such a compound's gap is typically 0.6 to 1.1 eV too narrow, and can close."], "structure": {"cell": {"a": 11.091, "b": 6.436, "c": 6.15}, "sites": [["Cu", "8b", 0.1643, 0.1651, 0], ["Ge", "4a", 0, 0.3259, 0.476], ["S", "4a", 0, 0.333, 0.8579], ["S", "8b", 0.1668, 0.1692, 0.3702]], "relaxed_in": "r²SCAN", "starting_structure": "a calculated one from the Open Quantum Materials Database"}, "values": {"bulk_modulus_GPa": 81.5, "shear_modulus_GPa": 37.1, "young_modulus_GPa": 96.6, "poisson_ratio": 0.3, "elastically_stable": true, "elastic_constants_GPa": {"C11": 138, "C12": 59.7, "C13": 44.6, "C22": 134, "C23": 45.4, "C33": 162, "C44": 27.9, "C55": 32.0, "C66": 35.7}, "density_g_per_cm3": 4.48, "hydrostatic_bulk_modulus_GPa": 81.5, "bulk_modulus_bounds_GPa": [81.5, 81.6], "shear_modulus_bounds_GPa": [36.0, 38.1], "universal_anisotropy_index": 0.29, "bulk_over_shear_modulus": 2.2, "young_moduli_along_x_y_z_GPa": [108, 104, 142], "linear_compressibilities_along_x_y_z_per_TPa": [4.14, 4.32, 3.81], "longitudinal_sound_speed_km_per_s": 5.41, "transverse_sound_speed_km_per_s": 2.88, "mean_sound_speed_km_per_s": 3.22, "debye_temperature_K": 363, "minimum_lattice_thermal_conductivity_W_per_m_K": 0.89}, "measured": ["Measured on Cu2GeS3 (Cc): Debye temperature 254 K (300 K).", "Measured on Cu2GeS3 (tetragonal): density 4.45 g/cm³.", "Measured on Cu2GeS3 (low-temperature): density 4.46 g/cm³.", "Measured on Cu2GeS3 (tetragonal): density 4.46 g/cm³ (experimental, not X-ray).", "Measured on Cu2GeS3 (high-temperature cubic, F-43m): longitudinal speed of sound 5.66 km/s (polycrystal, ultrasonic)."], "ground_state": {"method": "r²SCAN", "program": "dft", "energy_above_hull_meV_per_atom": 16, "magnetic_order": "none"}, "notes_on_the_results": {"notes": ["The remaining notes are on the crystal's structure and ground state.", "Another structure of this formula, one from the Materials Project in space group Cc, lies 7 meV per atom below the crystal."]}, "run_times": {"this_property": ["r²SCAN relaxation in a fixed cell for the elastic constants, 7 runs (12 atoms, 240 k-points): from 19 s (1 step) to 84 s (5 steps) on 16 vCPUs (AMD EPYC), summing to 6.1 min."]}}